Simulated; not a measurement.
{"formula": "Hg4CdSe5", "space_group": "I-4m2", "property": "plasma frequency and Fermi velocity", "method": {"name": "r²SCAN+rVV10", "program": "The DFT code and BoltzTraP2 26.3.1", "known_error": "In our tests on 28 metals, its plasma frequencies missed the measured ones by 13% in the median and were mostly too high, most of all in the magnets Fe and FeSn, at 1.7 and 2.6 times the measured."}, "caution": "Some of these results are doubtful; see the notes after them.", "values": {"plasma_frequency_eV": null, "rms_fermi_velocity_1e5_m_per_s": null, "resistivity_times_mean_free_path_1e-16_ohm_m2": null}, "structure": {"cell": {"a": 4.34, "c": 30.659}, "sites": [["Hg", "4e", 0, 0, 0.1998], ["Hg", "4e", 0, 0, 0.4005], ["Cd", "2a", 0, 0, 0], ["Se", "2c", 0, 0.5, 0.25], ["Se", "4f", 0, 0.5, 0.0491], ["Se", "4f", 0, 0.5, 0.6496]], "relaxed_in": "r²SCAN+rVV10", "starting_structure": "a calculated one from the Materials Project"}, "ground_state": {"method": "r²SCAN+rVV10", "program": "dft", "energy_above_hull_meV_per_atom": 22, "magnetic_order": "none"}, "notes_on_the_results": {"notes": ["BoltzTraP2 interpolated the bands from 456 irreducible k-points. The sums over the Fermi surface are at 300 K, without spin–orbit coupling. The plasma frequency is Drude's, unscreened. All electrons are taken to have one mean free path λ, which isn't calculated. Correlations that make electrons heavier are left out. The figures below failed a check, so they are only a guide, and aren't given as values.", "The plasma frequency is 0.20 eV in the ab plane and 0.19 along c, with a root mean square of 0.20. The root-mean-square velocity is 3.77 × 10⁵ m/s. On their own k-mesh, these sums have 0.003 states per eV and atom at the Fermi level.", "The resistivity times λ is 6200 × 10⁻¹⁶ Ω m² in the ab plane and 6700 along c, with a harmonic mean of 6300. A product of over 999 isn't given as a value, since it is only rough, and the k-mesh's noise can make it far too low.", "With under 0.02 states per eV and atom at the Fermi level the sums are unsure, since the k-meshes may miss or misjudge such small pockets of carriers. The valence and conduction bands overlap by next to nothing, if at all, so the number of carriers depends strongly on the temperature.", "A plasma frequency under 0.2 eV may be mostly the k-mesh's noise.", "The remaining notes are on the crystal's structure and ground state.", "The ground state's bands, in r²SCAN+rVV10, touch or overlap only slightly, and that functional can close a real gap."]}, "run_times": {"this_property": ["r²SCAN+rVV10 single point with band energies, 7 runs (10 atoms, 243 k-points): from 19 s (bands at 35 k-points) to 53 s (bands at 456 k-points) on 16 vCPUs (AMD EPYC), summing to 3.9 min.", "BoltzTraP2, band interpolation and Boltzmann transport, 4 runs (10 atoms, 5 bands): from 2 s (35 irreducible k-points) to 3 s (456 irreducible k-points) on 4 vCPUs (Intel Xeon), summing to 9 s.", "Together these used 62 vCPU-minutes."]}}